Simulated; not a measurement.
{"formula": "Sc3HfSi8", "space_group": "Pmm2", "property": "Bader charges", "method": {"name": "r²SCAN, with Bader's analysis of the density", "program": "our DFT code", "known_error": "In our tests on over 100 crystals, our DFT code's and VASP's mean charges of an element differed by 0.01 e in the median, and by about 0.3 e at most, in perchlorates, where our DFT code's match a calculation with all the electrons."}, "notes": ["Sites are numbered by element in the order of the structure's list, and are given only where an element's atoms differ by 0.05 e or more.", "A Bader charge is not an oxidation state: in a salt it's usually smaller, and in an alloy it also counts how the atoms share the space.", "Our own script averages the atoms' charges, and gives any maximum of the density on a bond between two like atoms of a non-metal or metalloid to those atoms.", "Electrons between the atoms, as in an electride, count as an atom's unless the density has a maximum there.", "The values leave out spin–orbit coupling."], "structure": {"cell": {"a": 3.659, "b": 3.71, "c": 14.714}, "sites": [["Sc", "1a", 0, 0, 0], ["Sc", "1b", 0, 0.5, 0.4956], ["Sc", "1c", 0.5, 0, 0.7899], ["Hf", "1d", 0.5, 0.5, 0.2904], ["Si", "1a", 0, 0, 0.3424], ["Si", "1a", 0, 0, 0.6432], ["Si", "1b", 0, 0.5, 0.146], ["Si", "1b", 0, 0.5, 0.8443], ["Si", "1c", 0.5, 0, 0.1469], ["Si", "1c", 0.5, 0, 0.4462], ["Si", "1d", 0.5, 0.5, 0.6426], ["Si", "1d", 0.5, 0.5, 0.9441]], "relaxed_in": "r²SCAN", "starting_structure": "a calculated one from the Materials Project"}, "values": {"mean_charges_e": {"Sc": 1.47, "Hf": 1.48, "Si": -0.74}, "charges_of_unlike_sites_e": {"Si1": -0.92, "Si2": -0.57, "Si3": -0.58, "Si4": -0.9, "Si5": -0.57, "Si6": -0.88, "Si7": -0.57, "Si8": -0.91}, "mean_basin_volumes_Å3": {"Sc": 10.6, "Hf": 13.6, "Si": 19.3}}, "ground_state": {"method": "r²SCAN", "program": "our DFT code", "energy_above_hull_meV_per_atom": 48, "magnetic_order": "none"}, "run_times": {"this_property": ["Our DFT code, r²SCAN single point with Bader charges (12 atoms, 462 k-points): 16 s on 16 vCPUs (AMD EPYC)."]}}